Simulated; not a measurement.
{"formula": "CaSnF6", "space_group": "R-3", "property": "lattice thermal conductivity", "of": {"temperature_K": 600}, "method": {"name": "the phonons' Boltzmann equation with three-phonon, four-phonon and isotope scattering, and wave-like tunnelling between branches, on forces from r²SCAN", "program": "The DFT code, phono3py 4.13 and FourPhonon 1.3, with our own scripts for the force constants", "known_error": "In our tests near 300 K, some in PBEsol, crystals that were too anharmonic for this method or had imaginary modes came out at 0.3 to 4 times the measured value."}, "notes": ["The crystal is taken as perfectly ordered, and any mixing of its elements on one kind of site, as in a solid solution, would usually lower the conductivity, and greatly if their masses differ widely.", "Wavevectors q are in the reciprocal axes of the conventional cell.", "The values leave out spin–orbit coupling.", "The remaining notes are on the crystal's structure and ground state.", "The gap of a halide in r²SCAN is typically 25 to 35% too narrow, by our tests."], "caution": "Some of these results are doubtful; see the notes after them.", "structure": {"cell": {"a": 5.678, "c": 14.707}, "sites": [["Ca", "3a", 0, 0, 0], ["Sn", "3b", 0, 0, 0.5], ["F", "18f", 0.0237, 0.4214, 0.2442]], "relaxed_in": "r²SCAN", "starting_structure": "a calculated one from the Materials Project"}, "values": {"conductivity_W_per_m_K": null}, "ground_state": {"method": "r²SCAN", "program": "dft", "energy_above_hull_meV_per_atom": 0, "magnetic_order": "none"}, "notes_on_the_results": {"notes": ["The conductivity isn't settled, since at 600 K the calculated widths of its phonons are on average 20.8% of their frequencies, counting none as over 100%, and we trust this perturbation theory only up to 8%. Without four-phonon scattering, whose calculated rates are unsure once they are so high, the mean width would be 7.9%. The fitted force constants give no imaginary phonon.", "The solution itself came to 0.94 W/(m K), as a mean over directions. That and the figures below may be far off, and count as no values. In our tests, crystals that were too anharmonic mostly came out at 0.4 to 0.9 times their measured conductivities, but CuI at 4 times. The force constants were fitted to the forces in 170 randomly displaced supercells, with Born charges found by perturbation theory with r²SCAN.", "By direction, the solution came to 0.92 W/(m K) in the plane of a and b, and 0.98 along c.", "The heat capacity is 2.31 MJ/(m³ K). In displacements as large as classical thermal motion's, the cubic forces are 27% of the harmonic ones. The strongest bonds set that figure, which says little of a loosely held atom. Over all the modes, most of which carry little heat, the phonons' widths are on average 20.8% of their frequencies, and would be 7.9% without four-phonon scattering. Four-phonon collisions make 50% of the scattering of those that carry the heat.", "Half of the heat is carried by phonons below 55 cm⁻¹, and nine tenths below 302, in a spectrum that reaches 636 and whose widest gap runs from 345 to 485. Half is carried by free paths of over 0.56 nm, in modes that hold 5.2% of the heat capacity. Half is carried by phonons that are faster than 2.0 km/s, and half by those that live longer than 0.31 ps. These medians follow whichever modes still carry the heat, so more scattering can raise them.", "By frequency, in steps of 50 cm⁻¹ from zero, the shares of the heat are 46, 12, 5, 8, 10, 9 and 5%, with 5% above 350. By branch, counted from the lowest at each wavevector, the first 6 carry 28, 20, 7, 1, 3 and 3%, and the other 18 together 39%.", "These are the 8 modes with the largest shares of the heat on this mesh of 1,089 wavevectors, each with its number of equivalent wavevectors, its frequency, speed and lifetime, and their joint share: branch 2 at q = (1/11, 0, 0), ×6, 14 cm⁻¹, 2.9 km/s, 6.1 ps, 4.2%; branch 1 at q = (1/11, 0, 0), ×6, 10 cm⁻¹, 2.3 km/s, 6.7 ps, 2.9%; branch 1 at q = (0, 1/11, 1/3), ×6, 15 cm⁻¹, 2.1 km/s, 6.0 ps, 2.3%; branch 2 at q = (0, 1/11, 1/3), ×6, 18 cm⁻¹, 2.7 km/s, 3.3 ps, 2.0%; branch 3 at q = (1/11, 0, 0), ×6, 20 cm⁻¹, 3.5 km/s, 1.5 ps, 1.5%; branch 1 at q = (1/11, 0, 1/3), ×6, 13 cm⁻¹, 1.4 km/s, 7.1 ps, 1.2%; branch 1 at q = (1/11, 1/11, 1/3), ×6, 19 cm⁻¹, 2.1 km/s, 3.1 ps, 0.9%; branch 1 at q = (1/11, 1/11, 0), ×6, 15 cm⁻¹, 1.5 km/s, 5.6 ps, 0.8%. The modes nearest Γ also stand for the longer waves that the mesh misses, so their shares, and those of the lowest frequencies, depend on the mesh. The four-phonon rates are sampled at random, so the lifetime and share of a mode that is scattered mostly that way can be far off.", "It would be 62% higher without four-phonon scattering, the same with one isotope of each element, and the same by relaxation times, which treat every collision as resisting the flow. Tunnelling between modes gives 65% of it, or 0.62 W/(m K), which is left out of the shares of the heat above. Our own correction for the longest sound waves, which phono3py's mesh samples poorly, gives 2% of the conductivity. In grains of 100 nm, whose walls scatter every phonon, it is 0.93 W/(m K), or 99% as much. Of the heat in those grains, tunnelling aside, half is carried below 59 cm⁻¹ and nine tenths below 303, and the lowest three branches carry 53%. With the bulk crystal's tunnelling, the conductivity within such a grain is 0.92 W/(m K) along a, 0.92 along b and 0.97 along c. Tunnelling isn't calculated again for the mean values without four-phonon scattering, with one isotope of each element and in grains, but is held at 0.62 W/(m K).", "By the fitted force constants, the lowest optical mode at Γ is 69 cm⁻¹, with 100% of its kinetic energy on F; and the lowest mode of the waves that double the cell, at q = (0, 1/2, 1), is 36 cm⁻¹, moving the atoms mostly perpendicular to c, with 48% of its kinetic energy on Sn, 38% on F and 14% on Ca. Under 40 cm⁻¹ the fit can be off by tens of cm⁻¹, and can hide a weak instability.", "At 600 K its phonons are strongly damped. Heat then also shifts their frequencies, which is left out, and can change the value by a third or more.", "A separate calculation of its harmonic spectrum, by frozen waves, found no imaginary mode at its own wavevectors."]}, "run_times": {"this_property": ["Drawing of randomly displaced supercells: 1 s on 4 vCPUs (Intel Xeon).", "r²SCAN single point, 172 runs: from 8 s (24 atoms, 9 k-points) to 39 s (40 atoms, 9 k-points) on 4 vCPUs (AMD EPYC), summing to 55 min.", "r²SCAN single point, 2 runs (40 atoms, 12 k-points): 12 s each on 16 vCPUs (AMD EPYC).", "r²SCAN DFPT permittivity and Born charges with their ground state (8 atoms, 4×4×4 k-mesh, further k-points of its own for the field's response): 18 s on 4 vCPUs (AMD EPYC).", "phono3py and FourPhonon, phonon Boltzmann transport with three-phonon scattering and randomly sampled four-phonon processes, after a fit of force constants to given forces (8 atoms, 1,089 three-phonon q-points): 1.8 min on 16 vCPUs (AMD EPYC).", "Together these used 4.3 vCPU-hours."]}}